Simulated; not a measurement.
{"material": "amorphous Si₀.₈Ga₀.₂O₁.₃₈N₀.₃₅ on Ga₂AsSb", "family": "amorphous insulators on silicon, germanium and other cubic channels", "design": {"channel": "Ga2AsSb", "host": "Si", "guest": "Ga", "share": 0.2, "nitrogen": 0.2}, "what": "one cell of amorphous Si₀.₈Ga₀.₂O₁.₃₈N₀.₃₅", "formula": "Ga9N15O61Si35", "method": "Quenched from the melt with the learned potential PET-MAD, which also gave the vibrations, and relaxed with its cell in r²SCAN (our DFT code). The gap with vibrations is from one snapshot, so its difference from the gap at rest is noisy. A gap is at Γ. It passes over one filled level for every 20 anions, and up to as many empty ones that are spread over fewer than ten atoms. The optical permittivity is from r²SCAN in VASP.", "check_against_measurements": {"summary": "This method failed its check, against internal photoemission from one group on 12 channels and photoemission from seven groups on silicon. Between channels, a change in the insulator's conduction edge over the channel's valence edge was 0.68 eV off (root mean square), where 0.5 was allowed and predicting no change gives 0.70. A change of insulator was 0.69 eV off for electrons, against 0.64, and 0.87 for holes, against 0.92. Without silica, both were about twice as far off as predicting no change. Against internal photoemission, the conduction edges of insulators other than silica lay 0.5 eV too low on silicon, on average, and 0.5 eV too high on germanium. Barriers for holes were 0.7 eV too high on average, and Al₂O₃'s and HfO₂'s on silicon 0.9 to 2.3 eV too high. Nine of the alloy channels weren't compared, SiGe among them. The channel's gap, which the barrier for electrons subtracts, is unchecked, as are the density, the permittivity and the bonds.", "properties": {}}, "caveats": ["By our own rule, a cell is partly crystallised if its cations' strongest Bragg peak is over half a perfect crystal's. Glassy ones have 0.15 to 0.4 of it, and some lie between.", "The hybrid's gaps of these glasses can miss those of real films by about 2 eV either way. Silica's is 9.9 eV against a measured 8.9 (Afanas'ev and Stesmans, 2000)."], "quench_ps": 13.8, "partly_crystallised": false, "density_g_cm3": 2.628, "optical_permittivity_zz": 2.519, "gap_ev": {"r2scan": 3.805, "hse06": 4.823, "dielectric_dependent_pbe0": 6.926, "dielectric_dependent_pbe0_with_vibrations": 6.537}, "cations": {"Ga": {"anions_around": 3.556, "median_bond_angstrom": 1.853}, "Si": {"anions_around": 4.0, "median_bond_angstrom": 1.632}}, "largest_force_left_ev_angstrom": 0.033, "structure_from_learned_potential": {"lattice_angstrom": [[12.102, 0.0, 0.0], [0.0, 12.102, 0.0], [0.0, 0.0, 12.102]], "sites_fractional": [["N", 0.6646, 0.4613, 0.7341], ["O", 0.5149, 0.4456, 0.362], ["N", 0.8651, 0.2569, 0.7821], ["O", 0.4686, 0.4526, 0.8393], ["O", 0.6211, 0.6304, 0.4157], ["O", 0.6465, 0.4984, 0.9531], ["O", 0.3885, 0.1077, 0.3563], ["Si", 0.9336, 0.6251, 0.4706], ["O", 0.849, 0.5217, 0.8442], ["O", 0.1472, 0.3165, 0.908], ["O", 0.7124, 0.849, 0.206], ["N", 0.5497, 0.9605, 0.0394], ["O", 0.7204, 0.4646, 0.3121], ["N", 0.5859, 0.1296, 0.5073], ["Si", 0.6012, 0.0033, 0.9143], ["N", 0.4048, 0.8384, 0.7035], ["Si", 0.4454, 0.8458, 0.3534], ["Si", 0.5292, 0.4097, 0.7268], ["O", 0.3192, 0.8851, 0.3295], ["Si", 0.8519, 0.4614, 0.3107], ["O", 0.4442, 0.4346, 0.6257], ["Si", 0.1495, 0.1887, 0.1456], ["Si", 0.3388, 0.4938, 0.1152], ["Si", 0.0245, 0.8117, 0.3303], ["Si", 0.0099, 0.0076, 0.8571], ["O", 0.8252, 0.6234, 0.5473], ["Si", 0.5315, 0.4264, 0.9556], ["O", 0.7371, 0.2817, 0.5807], ["O", 0.7809, 0.064, 0.6099], ["Ga", 0.111, 0.7258, 0.5646], ["Si", 0.112, 0.4893, 0.6198], ["Si", 0.4699, 0.7708, 0.6088], ["O", 0.3827, 0.0896, 0.6601], ["O", 0.1303, 0.3757, 0.5509], ["Si", 0.931, 0.2921, 0.1573], ["O", 0.0493, 0.8831, 0.8743], ["Ga", 0.9416, 0.0757, 0.0754], ["O", 0.1373, 0.7445, 0.2969], ["O", 0.9342, 0.8294, 0.2342], ["N", 0.9016, 0.0379, 0.9357], ["Si", 0.7974, 0.1013, 0.2893], ["O", 0.8883, 0.4153, 0.1901], ["Ga", 0.5349, 0.0885, 0.3698], ["N", 0.9021, 0.2043, 0.2705], ["O", 0.3962, 0.8111, 0.9324], ["Ga", 0.6108, 0.9594, 0.1787], ["O", 0.2187, 0.2032, 0.258], ["O", 0.1142, 0.2021, 0.6785], ["N", 0.0684, 0.3065, 0.1189], ["Si", 0.292, 0.1965, 0.3695], ["Si", 0.0884, 0.7734, 0.807], ["O", 0.0694, 0.0815, 0.1482], ["Ga", 0.496, 0.1718, 0.6194], ["Ga", 0.9624, 0.1955, 0.6792], ["N", 0.0495, 0.5863, 0.5392], ["O", 0.4863, 0.085, 0.8568], ["O", 0.5508, 0.7345, 0.0592], ["O", 0.3563, 0.3093, 0.3989], ["Si", 0.3588, 0.0749, 0.7895], ["O", 0.4251, 0.6436, 0.5959], ["O", 0.0226, 0.664, 0.8498], ["Si", 0.3309, 0.8383, 0.8146], ["Si", 0.6083, 0.5342, 0.3262], ["O", 0.4461, 0.4382, 0.0555], ["O", 0.1054, 0.0989, 0.8759], ["N", 0.548, 0.2653, 0.7326], ["O", 0.9565, 0.0277, 0.7247], ["Si", 0.1157, 0.3946, 0.0131], ["Ga", 0.825, 0.1696, 0.904], ["O", 0.4682, 0.7502, 0.2652], ["O", 0.7844, 0.1718, 0.418], ["O", 0.8224, 0.9803, 0.3545], ["O", 0.3717, 0.6237, 0.1197], ["O", 0.2933, 0.9703, 0.8337], ["Si", 0.7177, 0.1599, 0.5367], ["O", 0.0416, 0.4774, 0.7365], ["O", 0.4688, 0.8216, 0.4803], ["Ga", 0.7595, 0.3416, 0.7148], ["O", 0.22, 0.7609, 0.8245], ["Si", 0.3825, 0.4328, 0.3615], ["O", 0.2276, 0.7828, 0.4959], ["O", 0.2328, 0.1741, 0.0408], ["Si", 0.5199, 0.8322, 0.9743], ["O", 0.8302, 0.0221, 0.167], ["O", 0.8929, 0.3783, 0.4082], ["O", 0.6958, 0.6748, 0.8291], ["Si", 0.1174, 0.2409, 0.5505], ["O", 0.9091, 0.5766, 0.3464], ["Si", 0.9848, 0.5355, 0.8459], ["O", 0.0964, 0.9183, 0.3758], ["N", 0.6773, 0.1184, 0.888], ["Si", 0.1946, 0.1922, 0.9122], ["O", 0.561, 0.294, 0.9535], ["Si", 0.3577, 0.5329, 0.5827], ["O", 0.3294, 0.451, 0.241], ["O", 0.5745, 0.5789, 0.2046], ["N", 0.7928, 0.8619, 0.7361], ["N", 0.9829, 0.2059, 0.5163], ["O", 0.8681, 0.2249, 0.0564], ["O", 0.3037, 0.1862, 0.8369], ["O", 0.0243, 0.4779, 0.9617], ["Si", 0.8249, 0.904, 0.2424], ["Si", 0.6748, 0.7929, 0.7629], ["Si", 0.2071, 0.8356, 0.3761], ["Si", 0.837, 0.9735, 0.6885], ["O", 0.528, 0.9453, 0.3111], ["Ga", 0.6855, 0.6708, 0.5415], ["O", 0.659, 0.0984, 0.2595], ["N", 0.6108, 0.7567, 0.6397], ["Si", 0.715, 0.544, 0.8422], ["O", 0.208, 0.1801, 0.4731], ["O", 0.3298, 0.5136, 0.4531], ["O", 0.9673, 0.7567, 0.4409], ["Si", 0.4902, 0.6721, 0.1606], ["Si", 0.9064, 0.2462, 0.4091], ["O", 0.2246, 0.4642, 0.0531], ["N", 0.6042, 0.8716, 0.8623], ["Si", 0.5683, 0.2025, 0.8573], ["O", 0.2384, 0.5349, 0.6472], ["O", 0.0596, 0.7991, 0.6798]]}, "structure_after_r2scan": {"lattice_angstrom": [[12.056, -0.165, -0.177], [-0.165, 12.239, 0.075], [-0.177, 0.075, 11.979]], "sites_fractional": [["N", 0.6655, 0.4617, 0.7323], ["O", 0.5181, 0.4578, 0.3738], ["N", 0.8696, 0.2635, 0.7834], ["O", 0.4715, 0.4481, 0.8378], ["O", 0.6379, 0.6387, 0.4079], ["O", 0.6523, 0.4975, 0.953], ["O", 0.3764, 0.0973, 0.3754], ["Si", 0.9305, 0.6271, 0.4738], ["O", 0.8509, 0.5216, 0.8431], ["O", 0.1441, 0.3085, 0.9087], ["O", 0.7009, 0.8545, 0.2159], ["N", 0.5547, 0.9597, 0.033], ["O", 0.7194, 0.4614, 0.3102], ["N", 0.5808, 0.1301, 0.5084], ["Si", 0.6057, 0.0039, 0.9081], ["N", 0.397, 0.826, 0.6948], ["Si", 0.4415, 0.8418, 0.3436], ["Si", 0.5293, 0.4082, 0.7244], ["O", 0.3137, 0.8709, 0.314], ["Si", 0.8517, 0.4603, 0.3115], ["O", 0.4406, 0.4347, 0.6241], ["Si", 0.1473, 0.1903, 0.1522], ["Si", 0.3481, 0.4865, 0.1107], ["Si", 0.0166, 0.8119, 0.331], ["Si", 0.0086, 0.0059, 0.8606], ["O", 0.8256, 0.6215, 0.5537], ["Si", 0.5377, 0.4218, 0.9549], ["O", 0.735, 0.2854, 0.5812], ["O", 0.7755, 0.07, 0.6153], ["Ga", 0.1156, 0.7274, 0.5686], ["Si", 0.1121, 0.4939, 0.6211], ["Si", 0.4676, 0.767, 0.6017], ["O", 0.3724, 0.0955, 0.6583], ["O", 0.1257, 0.3811, 0.5551], ["Si", 0.9305, 0.2931, 0.1592], ["O", 0.0429, 0.8814, 0.8753], ["Ga", 0.9367, 0.0763, 0.0803], ["O", 0.1224, 0.7409, 0.294], ["O", 0.9236, 0.8367, 0.2358], ["N", 0.9022, 0.0405, 0.9368], ["Si", 0.7922, 0.1049, 0.2924], ["O", 0.8898, 0.4144, 0.1919], ["Ga", 0.5253, 0.0844, 0.3721], ["N", 0.8984, 0.2071, 0.2739], ["O", 0.4023, 0.808, 0.927], ["Ga", 0.6061, 0.9659, 0.1778], ["O", 0.2178, 0.2065, 0.2666], ["O", 0.117, 0.209, 0.6877], ["N", 0.0685, 0.3063, 0.1213], ["Si", 0.2929, 0.1962, 0.3792], ["Si", 0.0856, 0.7759, 0.8088], ["O", 0.0648, 0.0843, 0.1578], ["Ga", 0.4875, 0.1754, 0.6136], ["Ga", 0.964, 0.1996, 0.6847], ["N", 0.05, 0.5903, 0.54], ["O", 0.4891, 0.0836, 0.8502], ["O", 0.5589, 0.7338, 0.0546], ["O", 0.376, 0.3014, 0.3973], ["Si", 0.3568, 0.0752, 0.7892], ["O", 0.4288, 0.6397, 0.5772], ["O", 0.0212, 0.665, 0.8511], ["Si", 0.3317, 0.8347, 0.81], ["Si", 0.6146, 0.538, 0.3266], ["O", 0.4544, 0.4304, 0.0555], ["O", 0.1112, 0.0908, 0.8807], ["N", 0.5442, 0.2664, 0.7288], ["O", 0.956, 0.0321, 0.7264], ["Si", 0.1179, 0.3893, 0.0117], ["Ga", 0.8294, 0.1729, 0.9033], ["O", 0.4712, 0.7493, 0.2571], ["O", 0.7811, 0.174, 0.4213], ["O", 0.8197, 0.9858, 0.36], ["O", 0.379, 0.6162, 0.1098], ["O", 0.2974, 0.9649, 0.8275], ["Si", 0.7131, 0.1645, 0.5391], ["O", 0.0436, 0.4813, 0.738], ["O", 0.4685, 0.8221, 0.4727], ["Ga", 0.7635, 0.3479, 0.7147], ["O", 0.217, 0.7628, 0.8298], ["Si", 0.3878, 0.4283, 0.363], ["O", 0.23, 0.7763, 0.491], ["O", 0.2318, 0.1755, 0.0501], ["Si", 0.5271, 0.832, 0.97], ["O", 0.8217, 0.0258, 0.1691], ["O", 0.893, 0.3786, 0.4116], ["O", 0.6989, 0.6748, 0.8274], ["Si", 0.1177, 0.2477, 0.5581], ["O", 0.9056, 0.5767, 0.3488], ["Si", 0.987, 0.5363, 0.8463], ["O", 0.0981, 0.9139, 0.3746], ["N", 0.6808, 0.1204, 0.8828], ["Si", 0.1965, 0.1886, 0.9178], ["O", 0.5683, 0.2915, 0.9511], ["Si", 0.3559, 0.5305, 0.5776], ["O", 0.3385, 0.4446, 0.2381], ["O", 0.5782, 0.5792, 0.2025], ["N", 0.7967, 0.8608, 0.7305], ["N", 0.983, 0.2074, 0.5218], ["O", 0.8663, 0.2248, 0.0573], ["O", 0.3074, 0.1809, 0.8473], ["O", 0.0288, 0.4746, 0.9608], ["Si", 0.8166, 0.9098, 0.2483], ["Si", 0.6777, 0.7932, 0.7609], ["Si", 0.2032, 0.8279, 0.37], ["Si", 0.835, 0.9769, 0.6881], ["O", 0.5151, 0.9493, 0.3022], ["Ga", 0.6879, 0.6738, 0.5442], ["O", 0.6534, 0.1006, 0.2607], ["N", 0.6093, 0.7566, 0.6374], ["Si", 0.7172, 0.5453, 0.8406], ["O", 0.2112, 0.1949, 0.4839], ["O", 0.3207, 0.4993, 0.4498], ["O", 0.96, 0.7583, 0.4424], ["Si", 0.4961, 0.671, 0.1549], ["Si", 0.9047, 0.2482, 0.4132], ["O", 0.2324, 0.4553, 0.0472], ["N", 0.6103, 0.8728, 0.8578], ["Si", 0.5712, 0.2024, 0.8531], ["O", 0.2412, 0.5394, 0.6465], ["O", 0.0609, 0.8022, 0.6785]]}, "run_times": ["r²SCAN and HSE06 on the channel's crystal in our DFT code (8 atoms): 91 s on 16 vCPUs (AMD EPYC).", "melt, quench and vibrations of the glass with PET-MAD, 6 runs (120 atoms): 1,147 to 1,505 s each on 4 vCPUs (Intel Xeon).", "r²SCAN relaxation of the glass in our DFT code, 6 runs (120 atoms): 167 to 395 s each on 16 vCPUs (AMD EPYC).", "levels of the glass in our DFT code, once with HSE06 and twice with dielectric-dependent PBE0, 6 runs (120 atoms): 233 to 493 s each on 16 vCPUs (AMD EPYC, Intel Xeon).", "melt and quench of the insulator on the channel with PET-MAD, 10 runs (263 atoms): 577 to 1,723 s each on 16 vCPUs (AMD EPYC, Intel Xeon).", "r²SCAN relaxation of the stack in our DFT code, 10 runs (263 atoms): 332 to 849 s each on 16 vCPUs (Intel Xeon)."]}